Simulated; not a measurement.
{"formula": "CaH4P2O8", "space_group": "P-1", "property": "Seebeck coefficient against doping and temperature", "of": {"carriers": "holes"}, "method": {"name": "Boltzmann equation at a constant relaxation time, on r²SCAN's bands with spin–orbit coupling", "program": "The DFT code and BoltzTraP2 26.3.1", "known_error": "In our only tests with gaps over 1 eV in r²SCAN, on three oxides and TiCoSb, whose gaps reach 2.2 eV, it fell short of all 14 measured coefficients, typically by a third."}, "notes": ["BoltzTraP2 interpolated the bands from 223 k-points that symmetry leaves distinct, and misses further points near the edges by about 1 meV.", "Each mass is that of one parabolic band with as many holes and the same conductivity or Seebeck coefficient.", "The values without an axis are for grains of all orientations side by side. In so low a symmetry the axes are the conductivity's principal ones, which are found anew at each doping and temperature.", "While one sign of carrier conducts, the coefficient depends on how the relaxation time changes with energy, and not on its length. The second set of values has scattering in proportion to the density of states, which in doped crystals missed measurements by more, nearly always falling short, and sometimes had the wrong sign.", "Doping only moves the Fermi level in the static crystal's bands, which is crude at 10²¹ per cm³. Phonon drag and polarons are left out, and whether the crystal can be so doped or so heated isn't calculated.", "The remaining notes are on the crystal's structure and ground state.", "The gap in r²SCAN is typically 20 to 30% too narrow, by our tests."], "caution": "Some of these results are doubtful; see the notes after them.", "structure": {"cell": {"a": 5.551, "b": 7.545, "c": 8.225, "alpha": 110.09, "beta": 109.1, "gamma": 93.41}, "sites": [["Ca", "2i", 0.1872, 0.8133, 0.4177], ["H", "1a", 0, 0, 0], ["H", "1h", 0.5, 0.5, 0.5], ["H", "2i", 0.1434, 0.6242, 0.7705], ["H", "2i", 0.2384, 0.4834, 0.0087], ["H", "2i", 0.4124, 0.1766, 0.0629], ["P", "2i", 0.1725, 0.2345, 0.3116], ["P", "2i", 0.4833, 0.2429, 0.8418], ["O", "2i", 0.0346, 0.4159, 0.3218], ["O", "2i", 0.0416, 0.1023, 0.3725], ["O", "2i", 0.1623, 0.1376, 0.1111], ["O", "2i", 0.2338, 0.3194, 0.8141], ["O", "2i", 0.2784, 0.6032, 0.1227], ["O", "2i", 0.4353, 0.7887, 0.968], ["O", "2i", 0.4561, 0.3286, 0.4423], ["O", "2i", 0.4886, 0.073, 0.6814]], "relaxed_in": "r²SCAN", "starting_structure": "a calculated one from the Materials Project"}, "values": {"net_doping_per_cm3": [1e+18, 1e+19, 1e+20, 1e+21], "seebeck_coefficient_microvolt_per_K": {"300 K": [748, 550, 352, 159], "600 K": [816, 617, 419, 222], "900 K": [852, 654, 455, 257]}, "seebeck_coefficient_with_scattering_by_density_of_states_microvolt_per_K": {"300 K": [705, 506, 308, 113], "600 K": [781, 583, 385, 188], "900 K": [830, 631, 433, 237]}, "seebeck_coefficient_by_axis_microvolt_per_K": {"best conducting": {"300 K": [746, 547, 349, 154], "600 K": [806, 607, 409, 210], "900 K": [838, 640, 441, 242]}, "second": {"300 K": [744, 546, 348, 160], "600 K": [832, 634, 436, 242], "900 K": [876, 678, 479, 282]}, "third": {"300 K": [815, 617, 421, 238], "600 K": [882, 684, 486, 286], "900 K": [906, 708, 509, 310]}}, "conductivity_over_relaxation_time_1e18_per_ohm_m_s": {"300 K": [0.0037, 0.037, 0.36, 3.1], "600 K": [0.002, 0.02, 0.19, 1.8], "900 K": [0.0013, 0.013, 0.13, 1.2]}, "conductivity_over_relaxation_time_by_axis_1e18_per_ohm_m_s": {"best conducting": {"300 K": [0.0089, 0.089, 0.88, 7.6], "600 K": [0.0045, 0.045, 0.44, 4.0], "900 K": [0.0028, 0.028, 0.28, 2.6]}, "second": {"300 K": [0.0017, 0.017, 0.17, 1.4], "600 K": [0.00096, 0.0096, 0.096, 0.88], "900 K": [0.00071, 0.0071, 0.071, 0.68]}, "third": {"300 K": [0.00047, 0.0047, 0.047, 0.47], "600 K": [0.00044, 0.0044, 0.044, 0.44], "900 K": [0.00039, 0.0039, 0.039, 0.39]}}, "fermi_level_below_the_valence_band_top_eV": {"300 K": [-0.18, -0.12, -0.06, 0.01], "600 K": [-0.41, -0.29, -0.17, -0.05], "900 K": [-0.66, -0.48, -0.3, -0.12]}, "conductivity_mass_in_electron_masses": {"300 K": [7.6, 7.6, 7.7, 8.9], "600 K": [14, 14, 14, 16], "900 K": [21, 21, 22, 23]}, "seebeck_mass_in_electron_masses": {"300 K": [7.2, 7.2, 7.1, 6.6], "600 K": [6.1, 6.1, 6.0, 5.8], "900 K": [5.3, 5.3, 5.3, 5.2]}, "highest_power_factor_over_relaxation_time_1e10_W_per_m_K2_s": {"300 K": 8.2, "600 K": 8.7, "900 K": 8.1}, "doping_at_that_power_factor_per_cm3": {"300 K": 7e+20, "600 K": 1e+21, "900 K": 1e+21}, "seebeck_coefficient_at_that_power_factor_microvolt_per_K": {"300 K": 187, "600 K": 222, "900 K": 257}, "gap_of_these_bands_eV": 6.53}, "ground_state": {"method": "r²SCAN", "program": "dft", "energy_above_hull_meV_per_atom": 0, "magnetic_order": "none"}, "notes_on_the_results": {"notes": ["The holes are so heavy that they may hop rather than move in bands, which the calculation assumes.", "The bands have a gap of 6.53 eV, against a gap of 6.53 eV without spin–orbit coupling.", "Within 0.3 eV of their top, the valence bands have maxima at the zone-boundary point k = (0, 0, 0.5) (one valley), at the zone-boundary point k = (0, 0, 0.5) (one valley, 0.05 eV lower), at a point near k = (0.14, −0.27, 0.5) (2 valleys, 0.11 eV lower) and at the zone-boundary point k = (0, 0, 0.5) (one valley, 0.24 eV lower). Here k is in the reciprocal axes of the conventional cell. Valleys with a barrier of under 15 meV between them count as one.", "The highest power factor is sought among the dopings of 10¹⁷ to 10²¹ per cm³ that give the coefficient the carriers' own sign, and leave the Fermi level within 0.5 eV of the gap. At 600 and 900 K it is still rising at one of those limits.", "The remaining notes are on the crystal's structure and ground state.", "Learned potentials relaxed some other structures of this formula and put them higher, and DFT didn't calculate them, so one may still be lower."]}, "run_times": {"this_property": ["r²SCAN+SOC single point with band energies, 3 runs (30 atoms, 36 k-points): from 51 s (bands at 68 k-points) to 64 s (bands at 71 k-points) on 16 vCPUs (AMD EPYC), summing to 2.9 min.", "BoltzTraP2, band interpolation and Boltzmann transport (30 atoms, 13 bands, 223 irreducible k-points): 7 s on 4 vCPUs (AMD EPYC).", "BoltzTraP2, band interpolation and search for valleys (30 atoms, 13 bands, 223 irreducible k-points): 4 s on 4 vCPUs (AMD EPYC).", "Together these used 47 vCPU-minutes."]}}